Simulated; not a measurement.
{"formula": "Y3Rh5Ga2", "space_group": "P4/mbm", "property": "optical response and colour of a metal", "method": {"name": "r²SCAN", "program": "dft", "known_error": "In our tests on 21 metals, its reflectance near 633 nm missed the measured one by 4 percentage points in the median, but by 19 to 28 in copper, TiN and AuAl₂, and in an earlier test by 38 in VN."}, "notes": ["The spectrum is that of independent particles, without local fields or spin–orbit coupling. The free electrons' damping isn't calculated, but taken as 0.1 eV. The transitions between bands are smeared by 0.1 eV, and their lifetimes, which would smooth peaks and dips, are left out.", "A reflectance is a flat surface's at normal incidence, and the colour is that of its mirror reflection in daylight. They and ε are means over polarisations. The film is free-standing and has that mean ε, and the sunlight is AM1.5G. The sphere is far smaller than the wavelength, and a value for a range is a mean over photon energy. The dip is the lowest clear local minimum from 390 to 750 nm, and its place is only rough.", "The lowest plasmon is taken as the first energy at which ε₁ rises through zero with an ε₂ under 2, or under 5 if that zero is sharp. The strongest peak of energy loss can lie far higher. Over 8 eV ε₁ often grazes zero, so the plasmon can be many eV wide, and another zero could have counted. Its energy hasn't been tested against measurement."], "structure": {"cell": {"a": 9.98, "c": 3.578}, "sites": [["Y", "2a", 0, 0, 0], ["Y", "4g", 0.1732, 0.6732, 0], ["Rh", "2c", 0, 0.5, 0.5], ["Rh", "8j", 0.071, 0.2145, 0.5], ["Ga", "4g", 0.3773, 0.8773, 0]], "relaxed_in": "r²SCAN", "starting_structure": "a calculated one from the Alexandria database"}, "values": {"unscreened_plasma_energy_of_free_electrons_eV": 4.04, "least_unscreened_plasma_energy_over_polarisations_eV": 3.22, "polarisation_of_plasmon_and_onset": "along c", "lowest_plasmon_eV": 12.49, "interband_onset_eV": null, "reflectance_percent": {"450 nm": 38, "550 nm": 55, "633 nm": 59, "650 nm": 59}, "permittivity_at_633_nm": {"ε1": -3.3, "ε2": 16}, "dip_in_reflectance": {"wavelength_nm": 410, "reflectance_percent": 36}, "interband_ε2": {"0.5 eV": 73, "0.75 eV": 39, "1 eV": 31, "1.25 eV": 25, "1.5 eV": 18, "2 eV": 16, "3 eV": 9.1, "5 eV": 9.6}, "plasmonic_quality_−ε1/ε2_at_633_nm": 0.2, "colour_CIELAB": {"L*": 78, "a*": 0, "b*": 16, "C*": 16}, "sunlight_absorbed_by_an_opaque_piece_percent": 41, "daylight_through_a_10_nm_film_percent": 33, "width_of_hyperbolic_range_eV": 0.0, "absorption_of_a_small_sphere_in_water_um2_per_um3": {"400 to 700 nm": 22, "700 to 1350 nm": 5.2}, "mean_interband_ε2_from_800_to_2500_nm": 33}, "ground_state": {"method": "r²SCAN", "program": "dft", "energy_above_hull_meV_per_atom": 31, "magnetic_order": "none"}, "notes_on_the_results": {"notes": ["The free electrons' plasma energy is 4.04 eV (3.2 across c and 5.3 along c). The plasmon is given for light polarised along c, where the crystal conducts best. That polarisation's ε₁ first rises through zero at 2.69 eV, but with an ε₂ of 6.2 that is too damped to count as a plasmon. The lowest zero that is sharp, or has little loss, is the plasmon at 12.49 eV.", "Up to 8 eV, the mean ε₂ of the transitions between bands has a local peak of 11 at 4.0 eV. For light polarised along c, the ε₂ of the transitions between bands is already over 1 at 0.3 eV, the lowest energy that is looked at, so no onset is given. A clear window, in which it stays under 1 just above the plasmon, is looked for only where the plasmon lies under 5 eV.", "At 633 nm, by axis, ε is −0.08 + 20i across c and −9.8 + 9.0i along c. Depending on the polarisation, it reflects 54% across c and 69% along c, a contrast of 15 points.", "Between 0.5 and 5 eV, a small sphere of it in water absorbs with its most prominent peak at 2.47 eV, where its cross-section for each volume is 29 μm² per μm³ and ε is −2.4 + 5.8i for the polarisation that absorbs most. By 5 eV that cross-section has risen further, to 51. The sphere's plasmon needs ε₁ near −3.5 and a small ε₂.", "From 1.40 eV to 1.95 eV, ε₁ is negative for one polarisation and positive for another, and that is the widest of several such stretches. But to count as hyperbolic it has to be larger in size than ε₂ in both, and no such range is 0.05 eV wide. Within that stretch it comes nearest at 1.68 eV, where ε is 2.4 + 20i across c and −17 + 11i along c."]}, "run_times": {"this_property": ["r²SCAN single point with independent-particle optics (20 atoms, 162 k-points, 335 bands, k·p interpolation between the k-points): 6.8 min on 4 vCPUs (Intel Xeon)."]}}